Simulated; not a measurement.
{"formula": "(NH4)2C4O4", "space_group": "P2_1/c", "property": "refractive index and optical absorption", "method": {"name": "r²SCAN+rVV10 by independent particles, moved to HSE06's gap, without excitons, local fields, phonons or spin–orbit coupling", "program": "dft", "known_error": "In our tests on three crystals of molecules or rare-gas atoms the refractive index was 6 to 9% too high, partly because their relaxed cells are denser than the measured ones."}, "notes": ["Local fields, which are strong in a molecule or a molecular ion, would lower the index most along its bonds, and can halve the birefringence, though they hardly changed a carbonate's.", "The onsets rest on HSE06's gap, which is too narrow in such crystals, and leave out excitons, which lower a real edge and so take back much of that error, or reverse it. In our two tests, that gap lay 0.3 and 0.4 eV above the measured edge of absorption.", "Coordinates of k are in the reciprocal axes of the conventional cell.", "The remaining notes are on the crystal's structure and ground state.", "In a crystal of molecules, the gap in r²SCAN+rVV10 was typically 35 to 45% narrower than by G₀W₀ in our tests."], "structure": {"cell": {"a": 3.546, "b": 7.256, "c": 11.83, "beta": 98.2}, "sites": [["C", "4e", 0.0353, 0.1364, 0.477], ["C", "4e", 0.0555, 0.5425, 0.9202], ["H", "4e", 0.3022, 0.0875, 0.0848], ["H", "4e", 0.336, 0.6729, 0.3243], ["H", "4e", 0.3371, 0.0515, 0.865], ["H", "4e", 0.3586, 0.0177, 0.2235], ["O", "4e", 0.0782, 0.198, 0.9524], ["O", "4e", 0.1216, 0.5976, 0.8245], ["N", "4e", 0.4976, 0.057, 0.1559]], "relaxed_in": "r²SCAN+rVV10", "starting_structure": "a calculated one from the Materials Cloud three-dimensional crystals database, as copied in the data set Massive Atomic Diversity"}, "values": {"refractive_index_at_long_wavelengths": 1.76, "electronic_permittivity": 3.09, "refractive_index_at_589_nm": 1.81, "refractive_index_at_589_nm_by_polarisation": {"at 23° from a": 1.49, "at 14° from c": 1.95, "along b": 1.95}, "birefringence_at_long_wavelengths": 0.4, "birefringence_at_589_nm": 0.457, "abbe_number": 19, "onset_of_direct_absorption_at_1_per_μm_eV": 4.43, "onset_above_band_gap_eV": 0.24, "onset_of_direct_absorption_at_10_per_μm_eV": 4.64, "direct_absorption_at_589_nm_per_μm": 0, "efficiency_of_an_ideal_solar_cell_0.5_μm_thick_by_direct_absorption_percent": 0.0}, "ground_state": {"method": "r²SCAN+rVV10", "program": "dft", "energy_above_hull_meV_per_atom": 160, "magnetic_order": "none"}, "notes_on_the_results": {"notes": ["Every transition is moved up by 1.08 eV, which makes the least direct gap 4.31 eV, as in HSE06. The band gap in HSE06 is 4.19 eV, and without phonons nothing is absorbed between the two.", "The transition across r²SCAN+rVV10's least direct gap, at the zone-boundary point k = (0.5, 0.5, 0), is weak: its Kane energy 2|p|²/m is 0.01 eV, as a mean over polarisations. Several states lie at each end, and the Kane energy is summed over those at one end. The first transition at that point whose mean Kane energy is 1 eV or more lies 0.61 eV higher.", "Some polarisation reaches 1 per μm at 4.35 eV, and at 4.63 eV all of them do, a spread of 0.28 eV. The first polarisation lies along b and the last at 31° from a, 90° apart.", "Up to 11 eV, the mean ε₂, smoothed by 0.1 eV, has peaks of 12 at 5.1 eV and 4.3 at 8.3 eV."]}, "run_times": {"this_property": ["HSE06 single point with band energies (36 atoms, 24 k-points, bands at 6 k-points): 23 s on 16 vCPUs (Intel Xeon).", "r²SCAN+rVV10 single point with independent-particle optics (36 atoms, 60 k-points, 30-point k-mesh for the optics, 138 bands, k·p interpolation between the k-points): 24 s on 16 vCPUs (Intel Xeon).", "r²SCAN+rVV10 single point with independent-particle optics (36 atoms, 60 k-points, 1 k-point for the optics, 49 empty bands): 18 s on 16 vCPUs (Intel Xeon).", "Together these used 17 vCPU-minutes."]}}